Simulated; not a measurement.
{"formula": "NaLa5S8", "space_group": "I-4", "property": "band gap", "method": {"name": "HSE06, without phonons or spin–orbit coupling, but for the values that name the coupling", "program": "dft", "known_error": "In our tests on 150 semiconductors to which it gave 1 to 4 eV, HSE06 missed the measured gap by 0.3 eV on average, and was up to about 1 eV too narrow in ionic ones."}, "values": {"band_gap_eV": 2.84, "gap_type": "direct", "valence_top_at": "Γ", "conduction_bottom_at": "Γ", "least_direct_gap_eV": 2.84, "band_gap_with_spin_orbit_eV": 2.79}, "structure": {"cell": {"a": 8.756, "c": 8.751}, "sites": [["Na", "2a", 0, 0, 0], ["La", "2c", 0, 0.5, 0.25], ["La", "8g", 0.1315, 0.2521, 0.6295], ["S", "8g", 0.0728, 0.3255, 0.9507], ["S", "8g", 0.0749, 0.1812, 0.3117]], "relaxed_in": "r²SCAN", "starting_structure": "a calculated one from the Open Quantum Materials Database"}, "ground_state": {"method": "r²SCAN", "program": "dft", "energy_above_hull_meV_per_atom": 0, "band_gap_eV": 2.33, "magnetic_order": "none"}, "notes_on_the_results": {"notes": ["The gap with spin–orbit coupling is HSE06's, less the 0.05 eV that the coupling takes from the gap in r²SCAN on this structure."]}, "run_times": {"this_property": ["HSE06 single point with band energies (14 atoms, 3×3×3 k-mesh, bands at 4 k-points): 27 s on 16 vCPUs (Intel Xeon).", "r²SCAN+SOC single point with band energies (14 atoms, 3×3×3 k-mesh, with a search for the band edges over many further k-points): 67 s on 16 vCPUs (Intel Xeon).", "Together these used 25 vCPU-minutes.", "Of these, the runs added for a study of the band edges with spin–orbit coupling (methods run: r²SCAN+SOC) used 18 vCPU-minutes.", "A calculation may also rest on runs that weren't added for it."]}}